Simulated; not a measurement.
{"stack_from_the_bottom_up": "W(110) | about 3 B atoms per nm² | W(110)", "subject": "The electrical resistance and the adhesion of a join that holds foreign atoms, such as an etch, a precursor or the air leaves, as at the floor of a via in a chip's wiring.", "series": ["Conductors on both sides of about 3 B atoms per nm² (what changes is the conductor)", "B between two crystals of W(110) (what changes is its amount)", "About 3 foreign atoms per nm² between two crystals of W(110) (what changes is their element)"], "method": {"structure": "Plane-wave PAW r²SCAN in our DFT code, at 0 K, with a smooth cutoff centred on 450 eV and no spin–orbit coupling. The slab has 81 atoms and 57 Å², with vacuum beyond it and a dipole correction. Its crystals share one plane lattice, at which each bulk was relaxed along the normal. Each lead's outer planes keep that bulk's spacing, and the upper ones move as one block. The rest was relaxed with 14 k-points in the plane and 0.2 eV of Gaussian smearing, without spin.", "search": "The learned potentials PET-MAD-XS and PET-MAD proposed forms, in 945 relaxations and short anneals. Those varied each crystal's translation and twin, the foreign atoms' places, and the number of each lead's atoms at its face (by whole formula units), which come from or go to its bulk. 4 of 4 independent searches ended within 0.01 J/m² of PET-MAD's lowest. r²SCAN relaxed 9 forms, and the lowest that kept both leads' crystals whole is given. The faces, their orientation and the repeat were chosen, and the foreign atoms were kept at the join and from forming a gas's molecules, so their loss wasn't tried.", "resistance": "Landauer transmission at zero bias between two semi-infinite perfect crystals, from plane-wave PAW DFT in our DFT code, in r²SCAN, PBEsol, LAK (the meta-GGA of Lebeda, Aschebrock and Kümmel) and PBEsol+SOC (with spin–orbit coupling), all on one structure. The junction's potential comes from a slab of 161 atoms, with about 15 Å or more of each crystal, k-points that span 38 Å or more, a Gaussian smearing of 0.1 eV and no search for lower electronic states. Each crystal's potential comes from a bulk run of its own. The plane waves fade out smoothly around 330 eV in r²SCAN, 330 eV in PBEsol, 570 eV in LAK and 330 eV in PBEsol+SOC. The conductance per area, G, is averaged over the electrons' energies at 300 K, with the atoms at rest, and is summed over 100 inequivalent k-points in r²SCAN, on a fixed mesh of 14×14. With G₁ and G₂ the perfect crystals' ballistic conductances, the specific resistance is 1/G − (1/G₁ + 1/G₂)/2, a formula that takes the arriving electrons' directions to be randomised. 1 fΩ m² is 10⁻¹⁵ Ω m².", "adhesion": "The work of separation is the least that was found for a cut at the join, with the foreign atoms free to take any place on either face, so a fast crack may need more. The leads' atoms only relax after each such move, though that can rebuild a face. None comes from or goes to the bulk on parting, so the faces keep any vacancies of the join. The potentials relaxed 992 partings, and r²SCAN their best 6. Those came from two independent searches, whose works agreed within 0.01 J/m². They tried other places for the foreign atoms only in cuts that ran among them or within about a plane of the nearest, though then from any depth, and only relaxed the other cuts. Each half keeps the stack's plane lattice, and was shaken and relaxed by r²SCAN, with no other search for reconstructions. The energies are single points with 30 k-points and 0.15 eV of smearing, extrapolated to none, each with a search for lower electronic states, which tries other magnetic orders in r²SCAN only. PBEsol and RPBE use r²SCAN's structures, scaled evenly to their own mean volume of the two leads."}, "checks_and_errors": {"resistance": "This method missed its lab check. On sharp joins of 27 pairs of elemental metals, the main method differed from the resistances measured in cold, mostly sputtered multilayers by a factor of 1.8 on average, with 16 too high, and several off by over threefold. A magnet counted by a quarter of the sum of its two spins' resistances. Without the 4 pairs that mix most in those samples the mean factor was 1.6. Where two pairs' measurements differ by over 75%, it ordered them rightly 83% of the time. Through a layer of h-BN it was many orders of magnitude under the one measurement, whose transferred sheet may not have been in clean contact. We found no usable measurement for a conducting liner, a residue or a compound's join. As a second code, SIESTA with TBtrans repeated 88 of our smaller junctions in PBEsol, on the same structures and by the same formula. Of those, 53 had a liner or residue, and 81 were drawn at random. It gave no result on 2 more. It hadn't finished 2 more. Our DFT code's whole resistance differed from SIESTA's by a median 1.9%, and by at most 17%.", "adhesion": "Works of adhesion missed our lab check, on 12 similar pairs, nearly all with Cu. Clean cells at 0 K differed from the measurements, most of which were made hot, by 99% of their size on average (10 too high).", "our_tests_of_these_stacks": "In 12 stacks, longer leads with refined k-points moved the resistance by under 4%, but by 9% through graphene. In eight, denser k-points moved the work by under 1%. The structure is far less sure. Nearly tied forms have differed twofold in resistance. In ten such joins a repeat of 1.6 to 2 times the area, with nearly the same amount, changed the resistance by a median 11% and by up to 33%. It changed the work by a median 11% and by up to 43%, except that the weakest join's doubled. Those changes include any misses of the searches. In 12 drawn at random, a search of twice the effort from another seed ended over 0.01 J/m² lower twice and higher twice, by up to 0.09 J/m² (about 4% of a typical work). ", "limits": "A join with foreign atoms is in the lowest form that was found with the conductors' faces free to rearrange, and not as a process would leave it. Leads of one conductor are aligned or twinned, so their clean join has no ordinary grain boundary and little or no resistance, whereas two conductors' has its own. The repeat is too small for wide islands. Semilocal functionals can make an oxide or a halide conduct too well."}, "layers_in_r²SCAN": {"lower W": {"crystal": "bcc", "surface_cells": 8, "principal_strains_in_the_plane_percent": [0.0, 0.0], "strain_along_the_normal_percent": 0.0}, "B": {"atoms": {"B": 2}, "atoms_per_nm2": 3.5, "range_of_their_heights_A": 0.82}, "upper W": {"crystal": "bcc", "surface_cells": 8, "principal_strains_in_the_plane_percent": [0.0, 0.0], "strain_along_the_normal_percent": 0.0, "least_angle_between_its_closest_rows_and_those_of_the_crystal_below_deg": 0}, "the_conductor's_atoms_at_the_join_beyond_two_perfect_faces": -1}, "resistance": {"by_method": {"r²SCAN": {"specific_resistance_fOhm_m2": 0.476, "conductance_per_fOhm_m2": 0.5794, "perfect_crystal's_ballistic_conductance_per_fOhm_m2": 0.8, "percent_of_channels_reflected": 27.6, "change_in_the_resistance_on_every_other_k_point_percent": -2.0}, "PBEsol": {"specific_resistance_fOhm_m2": 0.417, "conductance_per_fOhm_m2": 0.6492, "perfect_crystal's_ballistic_conductance_per_fOhm_m2": 0.89, "percent_of_channels_reflected": 27.1, "change_in_the_resistance_on_every_other_k_point_percent": 0.2}, "LAK": {"specific_resistance_fOhm_m2": 0.548, "conductance_per_fOhm_m2": 0.5057, "perfect_crystal's_ballistic_conductance_per_fOhm_m2": 0.699, "percent_of_channels_reflected": 27.7, "program's_estimate_of_the_k_sum's_error_in_the_conductance_percent": 0.8}, "PBEsol+SOC": {"specific_resistance_fOhm_m2": 0.534, "conductance_per_fOhm_m2": 0.5338, "perfect_crystal's_ballistic_conductance_per_fOhm_m2": 0.747, "percent_of_channels_reflected": 28.5, "change_in_the_resistance_on_every_other_k_point_percent": -0.8}}, "range_across_methods_as_percent_of_their_mean": 26.4, "what_it_adds_to_a_via_of_10_by_10_nm_in_r²SCAN_ohm": 4.76}, "adhesion": {"the weakest cut": {"work_of_separation_J_m2": {"r²SCAN": 6.37, "PBEsol": 6.52, "RPBE": 5.59}, "B_atoms_on_each_half": {"lower": 0, "upper": 2}, "outer_layers_of_each_relaxed_half_ending_at_its_face": {"lower": "8 W / 8 W", "upper": "8 W / 7 W + 2 B (over 0.7 Å)"}, "work_functions_of_the_parted_faces_in_r²SCAN_eV": {"lower half": 4.89, "upper half": 4.85}}}, "other_low_forms": [{"r²SCAN_energy_over_the_given_form_J_m2": 0.021, "r²SCAN_specific_resistance_fOhm_m2": 0.431}], "with_copper_for_comparison": {"Cu(111) | about 3 B atoms per nm² | Cu(111)": {"specific_resistance_fOhm_m2": {"r²SCAN": 0.198, "PBEsol": 0.195, "LAK": 0.207}, "work_of_separation_J_m2": {"r²SCAN": 3.02, "PBEsol": 3.2, "RPBE": 2.17}}}, "bonds_and_charges_in_r²SCAN": {"B": {"its_atoms": {"B": {"atoms": 2, "mean_bader_charge_e": -0.78}}, "their_neighbours": {"B-B": {"shortest_A": 1.65, "within_2.02_A": {"for_each_atom": 1.0, "mean_A": 1.65}}, "B-W": {"shortest_A": 2.21, "within_2.75_A": {"for_each_atom": 5.0, "mean_A": 2.31}}}, "the_leads'_atoms_within_its_range_of_heights": {"W": {"atoms": 7, "mean_bader_charge_e": 0.1}}, "the_leads'_atoms_that_it_touches_beyond_that_range": {"W": {"atoms": 4, "mean_bader_charge_e": 0.16}}}, "the leads' deeper relaxed planes": {"lower W": {"W": {"atoms": 13, "mean_bader_charge_e": 0.01}}, "upper W": {"W": {"atoms": 16, "mean_bader_charge_e": 0.01}}}, "net_bader_charge_e_per_nm2": {"B": -2.7}}, "notes": ["From the bottom up, the repeat's layers of atoms around the B are 8 W / 8 W / 1 B / 7 W + 1 B / 8 W, with 2.2, 1.6, 0.7 and 2.2 Å between their mean heights. Those foreign atoms have 1 bond to each other. The plane there that the fewest bonds between the leads' atoms cross has 89% as many as in the lower crystal, counting a bond as fading from 2.83 to 3.16 Å."], "structure": {"about": "The relaxed slab. Its first 16 atoms and its next 16 are perfect crystal, which the lower and the upper lead continue.", "cell_A": [[7.7624, 0.0, 0.0], [2.5875, 7.3185, 0.0], [0.0, 0.0, 34.0]], "atoms_A": [["W", 5.175, 3.659, 8.741], ["W", 5.175, 6.404, 8.741], ["W", 2.587, 1.83, 8.741], ["W", 2.587, 4.574, 8.741], ["W", 0.0, 0.0, 8.741], ["W", 7.762, 2.744, 8.741], ["W", 7.762, 5.489, 8.741], ["W", 5.175, 0.915, 8.741], ["W", 6.469, 4.574, 6.5], ["W", 3.881, 0.0, 6.5], ["W", 3.881, 2.744, 6.5], ["W", 3.881, 5.489, 6.5], ["W", 1.294, 0.915, 6.5], ["W", 1.294, 3.659, 6.5], ["W", 9.056, 6.404, 6.5], ["W", 6.469, 1.83, 6.5], ["W", 8.98, 3.606, 24.433], ["W", 8.98, 6.351, 24.433], ["W", 6.393, 1.777, 24.433], ["W", 6.393, 4.521, 24.433], ["W", 6.393, 7.266, 24.433], ["W", 3.805, 2.692, 24.433], ["W", 3.805, 5.436, 24.433], ["W", 1.218, 0.862, 24.433], ["W", 7.686, 2.692, 26.673], ["W", 7.686, 5.436, 26.673], ["W", 5.099, 0.862, 26.673], ["W", 5.099, 3.606, 26.673], ["W", 5.099, 6.351, 26.673], ["W", 2.512, 1.777, 26.673], ["W", 2.512, 4.521, 26.673], ["W", 10.274, 7.266, 26.673], ["W", 6.416, 1.791, 15.468], ["W", 8.978, 6.379, 15.471], ["W", 6.389, 7.297, 15.471], ["W", 6.445, 4.526, 15.462], ["W", 1.248, 0.878, 15.46], ["W", 8.952, 3.572, 15.493], ["W", 3.852, 2.814, 15.476], ["W", 2.572, 1.835, 13.239], ["W", 2.622, 4.607, 13.314], ["W", 7.74, 0.022, 13.218], ["W", 7.761, 2.737, 13.209], ["W", 7.754, 5.476, 13.226], ["W", 5.152, 0.907, 13.229], ["W", 5.203, 3.617, 13.171], ["W", 5.177, 6.406, 13.196], ["W", 3.87, 2.746, 10.988], ["W", 3.879, 5.488, 10.988], ["W", 1.295, 0.916, 10.983], ["W", 1.297, 3.662, 10.998], ["W", 9.056, 6.396, 10.992], ["W", 6.467, 1.821, 10.983], ["W", 6.473, 4.572, 10.971], ["W", 3.879, 0.003, 10.98], ["W", 5.11, 6.353, 17.708], ["W", 2.522, 1.782, 17.702], ["W", 2.496, 4.508, 17.739], ["W", 10.305, 7.26, 17.684], ["W", 7.689, 2.689, 17.724], ["W", 7.684, 5.45, 17.708], ["W", 5.106, 0.878, 17.695], ["W", 5.125, 3.624, 17.735], ["W", 3.809, 5.44, 19.946], ["W", 1.212, 0.864, 19.949], ["W", 8.981, 3.606, 19.96], ["W", 8.976, 6.354, 19.948], ["W", 6.394, 1.771, 19.943], ["W", 6.397, 4.516, 19.96], ["W", 6.384, 7.262, 19.93], ["W", 3.804, 2.687, 19.953], ["W", 2.515, 4.524, 22.188], ["W", 10.276, 7.267, 22.188], ["W", 7.688, 2.692, 22.191], ["W", 7.687, 5.442, 22.184], ["W", 5.1, 0.864, 22.189], ["W", 5.101, 3.606, 22.19], ["W", 5.1, 6.352, 22.184], ["W", 2.514, 1.775, 22.183], ["B", 2.975, 5.036, 15.625], ["B", 4.403, 5.048, 14.804]]}, "run_times": ["r²SCAN relaxation of a bulk crystal, in our DFT code (1 atoms): 5 s on 8 vCPUs (AMD EPYC).", "r²SCAN relaxation of the bulk crystals on their common plane lattice, in our DFT code (1 atoms): 11 s on 16 vCPUs (AMD EPYC).", "search for the stack's forms with the learned potentials PET-MAD-XS and PET-MAD, 4 runs (81 atoms): 993 to 1,628 s each on 16 vCPUs (AMD EPYC).", "r²SCAN relaxation of the stack, in our DFT code, 9 runs (81 to 82 atoms): 230 to 1,007 s each on 16 vCPUs (AMD EPYC, Intel Xeon).", "r²SCAN single point of a strained bulk crystal, in our DFT code (1 atoms): 15 s on 16 vCPUs (AMD EPYC).", "r²SCAN single point, in our DFT code, 4 runs (32 to 81 atoms): 757 to 1,789 s each on 16 vCPUs (AMD EPYC, Intel Xeon).", "search for the weakest cut with the learned potentials PET-MAD-XS and PET-MAD, 2 runs (81 atoms): 143 to 151 s each on 16 vCPUs (AMD EPYC).", "r²SCAN relaxation of one of the parted halves, in our DFT code, 12 runs (32 to 49 atoms): 37 to 194 s each on 16 vCPUs (AMD EPYC, Intel Xeon).", "PBEsol relaxation of a bulk crystal, in our DFT code (1 atoms): 4 s on 8 vCPUs (AMD EPYC).", "PBEsol single point, in our DFT code, 3 runs (32 to 81 atoms): 266 to 1,172 s each on 16 vCPUs (Intel Xeon).", "RPBE relaxation of a bulk crystal, in our DFT code (1 atoms): 5 s on 8 vCPUs (AMD EPYC).", "RPBE single point, in our DFT code, 3 runs (32 to 81 atoms): 468 to 1,253 s each on 16 vCPUs (Intel Xeon).", "r²SCAN transmission in our DFT code, 3 runs (161 atoms): 620 to 4,926 s each on 32 vCPUs (AMD EPYC, Intel Xeon).", "PBEsol transmission in our DFT code (161 atoms): 1,137 s on 32 vCPUs (Intel Xeon).", "LAK transmission in our DFT code, 2 runs (161 atoms): 1,083 to 13,190 s each on 32 vCPUs (AMD EPYC, Intel Xeon).", "PBEsol+SOC transmission in our DFT code (161 atoms): 364 s on one H100."]}